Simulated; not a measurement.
{"formula": "Cr2RhWO8", "space_group": "Cmmm", "property": "orbital make-up of the electronic states", "method": {"name": "r²SCAN+U (U = 1 eV on Cr and 3 eV on W), with Löwdin's projections of the states", "program": "our DFT code", "known_error": "In our tests on eleven compounds of Cr to Ni, VASP's U, which acts on other orbitals than our DFT code's, gave the d states 1 to 9 points more of the valence edge, in one made the lowest empty state another band's, and moved the d states' centre up by up to 0.4 eV and the anion's p down by up to 0.6 in the five where those were compared, while another choice of orbitals often changes a share by 10 to 60% of itself."}, "notes": ["Our DFT code projects the states on free atoms' orbitals, made orthogonal by Löwdin's method, and our own script averages over energy, so counts and shares are approximate.", "A shell's centre is the mean energy of the middle 80% of its filled states, over all its element's atoms, and its marks are the means around their 10% and 90% points. Its count includes its share of the bonds, so a formally empty shell has one too.", "What a shell has below the lowest energy that is counted, as in the 2s bands of N, O and F, is left out, so its count can be short.", "Energies are from the valence-band top, and states are counted down to −12 eV. A shell may have gaps between its marks, so its centre is a mean and needn't be a level. Weight in a distant band can pull a mark far out, and the centre too.", "The U lowers the filled states of the shell that it acts on and raises the empty ones, so these figures depend on its size.", "The shares of the highest filled and the lowest empty state are means over any states that are degenerate with them. Those within 0.3 eV can differ, since a flatter band nearby can outweigh that state.", "The rest of the states lies in shells that aren't named, such as most elements' outer s, or in no orbital, as between the atoms. Most metals' empty p shells aren't projected on, so their neighbours' counts and shares take in part of that weight.", "These states are calculated without spin–orbit coupling, which would split W 5d.", "The remaining notes are on the crystal's structure and ground state.", "In our tests on oxides, the gap in r²SCAN with a U missed measured ones by 0.5 eV on average, and was about as often too wide as too narrow.", "r²SCAN+U can choose the wrong magnetic order, or give one to a crystal that really has none."], "structure": {"cell": {"a": 6.374, "b": 6.55, "c": 5.967}, "sites": [["Cr", "4k", 0, 0, 0.2453], ["Rh", "2b", 0.5, 0, 0], ["W", "2c", 0.5, 0, 0.5], ["O", "4g", 0.1947, 0, 0], ["O", "4h", 0.199, 0, 0.5], ["O", "8n", 0, 0.3022, 0.2636]], "relaxed_in": "r²SCAN+U (U = 1 eV on Cr and 3 eV on W)", "starting_structure": "a calculated one from the Alexandria database"}, "values": {"filled_shells": {"Cr 3d": {"electrons_per_atom": 4.0, "centre_eV": -2.8, "lower_mark_eV": -6.3, "upper_mark_eV": -0.7}, "Rh 4d": {"electrons_per_atom": 7.1, "centre_eV": -3.23, "lower_mark_eV": -6.7, "upper_mark_eV": -0.7}, "W 5d": {"electrons_per_atom": 2.9, "centre_eV": -5.91, "lower_mark_eV": -7.3, "upper_mark_eV": -2.8}, "O 2p": {"electrons_per_atom": 4.9, "centre_eV": -4.24, "lower_mark_eV": -6.8, "upper_mark_eV": -1.6}}, "shares_within_0.3_eV_of_the_valence_band_top_percent": {"O 2p": 47, "Cr 3d": 44, "Rh 4d": 3, "W 5d": 2, "the rest": 4}, "shares_within_0.3_eV_of_the_conduction_band_bottom_percent": {"O 2p": 48, "Rh 4d": 31, "Cr 3d": 17, "W 5d": 1, "the rest": 3}, "shares_of_the_highest_filled_state_percent": {"O 2p": 50, "Cr 3d": 45, "the rest": 4}, "shares_of_the_lowest_empty_state_percent": {"O 2p": 50, "Rh 4d": 28, "Cr 3d": 15, "W 5d": 4, "the rest": 2}}, "ground_state": {"method": "r²SCAN+U", "program": "our DFT code", "energy_above_hull_meV_per_atom": 23, "magnetic_order": "antiferromagnetic"}, "run_times": {"this_property": ["Our DFT code, r²SCAN+U single point with density of states (24 atoms, 5×5×5 k-mesh, 810-point k-mesh for the density of states, spin-polarised): 40 s on 16 vCPUs (AMD EPYC)."]}}